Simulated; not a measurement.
{"formula": "Mg2In3Sn4", "space_group": "C2/m", "property": "optical response and colour of a metal", "method": {"name": "r²SCAN", "program": "dft", "known_error": "In our tests on 21 metals, its reflectance near 633 nm missed the measured one by 4 percentage points in the median, but by 19 to 28 in copper, TiN and AuAl₂, and in an earlier test by 38 in VN."}, "notes": ["The spectrum is that of independent particles, without local fields or spin–orbit coupling. The free electrons' damping isn't calculated, but taken as 0.1 eV. The transitions between bands are smeared by 0.1 eV, and their lifetimes, which would smooth peaks and dips, are left out.", "A reflectance is a flat surface's at normal incidence, and the colour is that of its mirror reflection in daylight. They and ε are means over polarisations. The film is free-standing and has that mean ε, and the sunlight is AM1.5G. The sphere is far smaller than the wavelength, and a value for a range is a mean over photon energy. The dip is the lowest clear local minimum from 390 to 750 nm, and its place is only rough.", "The lowest plasmon is taken as the first energy at which ε₁ rises through zero with an ε₂ under 2, or under 5 if that zero is sharp. The strongest peak of energy loss can lie far higher. Over 8 eV ε₁ often grazes zero, so the plasmon can be many eV wide, and another zero could have counted. Its energy hasn't been tested against measurement.", "The remaining notes are on the crystal's structure and ground state.", "r²SCAN puts grey tin, the reference for Sn, about 0.1 eV per atom too far below white tin, the metal (against the real difference in Mehl et al., arXiv:2010.07168). So a metal's formation energy can be about 0.1 eV too high for each Sn atom, as our fit to measured intermetallics also finds, with a wide scatter. That changes its energy above the hull only where elemental Sn is a competing phase."], "caution": "The crystal's structure or ground state is in some doubt; see the notes after the results.", "structure": {"cell": {"a": 9.123, "b": 4.091, "c": 13.093, "beta": 100.66}, "sites": [["Mg", "4i", 0.3358, 0, 0.7823], ["In", "2a", 0, 0, 0], ["In", "4i", 0.3203, 0, 0.4332], ["Sn", "4i", 0.0199, 0, 0.6847], ["Sn", "4i", 0.3494, 0, 0.1284]], "relaxed_in": "r²SCAN", "starting_structure": "a calculated one from the Alexandria database"}, "values": {"unscreened_plasma_energy_of_free_electrons_eV": 5.25, "least_unscreened_plasma_energy_over_polarisations_eV": 3.52, "polarisation_of_plasmon_and_onset": "in the direction in which the crystal conducts best", "lowest_plasmon_eV": 12.23, "interband_onset_eV": null, "reflectance_percent": {"450 nm": 76, "550 nm": 75, "633 nm": 74, "650 nm": 74}, "permittivity_at_633_nm": {"ε1": -19, "ε2": 32}, "dip_in_reflectance": {"wavelength_nm": 630, "reflectance_percent": 74}, "interband_ε2": {"0.5 eV": 85, "0.75 eV": 85, "1 eV": 87, "1.25 eV": 59, "1.5 eV": 45, "2 eV": 31, "3 eV": 13, "5 eV": 2.3}, "plasmonic_quality_−ε1/ε2_at_633_nm": 0.61, "colour_CIELAB": {"L*": 89, "a*": 0, "b*": -1, "C*": 1}, "sunlight_absorbed_by_an_opaque_piece_percent": 24, "daylight_through_a_10_nm_film_percent": 12, "width_of_hyperbolic_range_eV": 0.0, "absorption_of_a_small_sphere_in_water_um2_per_um3": {"400 to 700 nm": 7.6, "700 to 1350 nm": 2.3}, "mean_interband_ε2_from_800_to_2500_nm": 72}, "ground_state": {"method": "r²SCAN", "program": "dft", "energy_above_hull_meV_per_atom": 108, "magnetic_order": "none"}, "notes_on_the_results": {"notes": ["The free electrons' plasma energy is 5.25 eV (6.6 along b, 5.1 perpendicular to the ab plane and 3.5 along a). The plasmon is given for light polarised in the direction in which the crystal conducts best. With the transitions between bands, the lowest plasmon lies at 12.23 eV, where that polarisation's ε₁ rises through zero and ε₂, with the free electrons' part, is 0.20.", "Up to 8 eV, the mean ε₂ of the transitions between bands has a local peak of 94 at 0.9 eV. For light polarised in the direction in which the crystal conducts best, the ε₂ of the transitions between bands is already over 1 at 0.3 eV, the lowest energy that is looked at, so no onset is given. A clear window, in which it stays under 1 just above the plasmon, is looked for only where the plasmon lies under 5 eV.", "At 633 nm, by axis, ε is −27 + 29i nearly perpendicular to the ab plane, −25 + 26i along b and −5.7 + 40i at 5° from a. Depending on the polarisation, the reflectance runs from 67 to 78%, a contrast of 11 points.", "The absorption of a small sphere of it in water has no strong, clear peak between 0.5 and 5 eV, but rises to 104 μm² per μm³ by 5 eV. The sphere's plasmon needs ε₁ near −3.5 and a small ε₂.", "From 0.43 eV to 1.11 eV, ε₁ is negative for one polarisation and positive for another. But to count as hyperbolic it has to be larger in size than ε₂ in both, and no such range is 0.05 eV wide. Within that stretch it comes nearest at 0.69 eV, where ε is −66 + 102i along b and 36 + 57i at 10° from a.", "The remaining notes are on the crystal's structure and ground state.", "The crystal's relaxation moved far from the starting structure."]}, "run_times": {"this_property": ["r²SCAN single point with independent-particle optics (9 atoms, 288 k-points, 144-point k-mesh for the optics, 125 bands, k·p interpolation between the k-points): 39 s on 16 vCPUs (AMD EPYC)."]}}